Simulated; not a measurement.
{"formula": "MnInAlTe4", "space_group": "I-4", "property": "altermagnetism and spin splitting", "method": {"name": "r²SCAN+rVV10", "program": "dft", "known_error": "Its classing of a given order agreed with a second analysis for all 137 antiferromagnets in our tests, so it is as sure as the calculated order and structure."}, "notes": ["These values belong to the calculated collinear order, which may well not be the real one, and another order would have others.", "In the calculated order, spins are opposed in half of the Mn–Mn pairs at 6.23 Å and in half at 7.43 Å. The real crystal's pattern can be another.", "The values leave out spin–orbit coupling.", "The remaining notes are on the crystal's structure and ground state.", "Without a U, the gap in r²SCAN+rVV10 of a compound with moments on an open d shell can be several times too narrow.", "With spin–orbit coupling a gap in r²SCAN+rVV10 is usually too narrow, so it needn't be nearer the real one than the gap without.", "r²SCAN+rVV10 can choose the wrong magnetic order, or give one to a crystal that really has none."], "structure": {"cell": {"a": 6.228, "c": 11.97}, "sites": [["Mn", "2a", 0, 0, 0], ["In", "2b", 0, 0, 0.5], ["Al", "2c", 0, 0.5, 0.25], ["Te", "8g", 0.2363, 0.2533, 0.8603]], "relaxed_in": "r²SCAN+rVV10", "starting_structure": "a calculated one, made by putting other elements into a structure from the Materials Project or the Crystallography Open Database and relaxing it with the learned potential PET-OMat"}, "values": {"is_altermagnet": false, "largest_spin_moment_within_a_sphere_μB": 4.37}, "ground_state": {"method": "r²SCAN+rVV10", "program": "dft", "energy_above_hull_meV_per_atom": 0, "magnetic_order": "antiferromagnetic"}, "notes_on_the_results": {"notes": ["It isn't an altermagnet, since a translation takes one spin's atoms to the other's, which makes the two spins' bands the same at every k-point. None of the orders that were searched is one."]}}